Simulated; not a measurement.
{"material": "amorphous Y₃₉Si₃₃Al₂₈ oxide", "family": "silicate glasses and oxynitrides", "design": {"base": "Al", "second": "Y", "second_percent": 39, "third": "Si", "third_percent": 33, "fourth": null, "fourth_percent": 0, "nitrogen": 0}, "nominal_atomic_percent": {"Al": 10.51, "O": 62.48, "Si": 12.38, "Y": 14.63}, "method": "One cell of this glass, which learned potentials quenched from the melt and DFT then relaxed. One cell's values scatter about the glass's. Springs kept the hot anions from pairing. So fast a quench leaves more disorder than a real glass has, and the composition may really crystallise or unmix. VASP then calculated the cells in r²SCAN+rVV10 at one k-point, without spin. A cell counts as relaxed if no force is over 0.15 eV/Å. A learned potential proposes how the ions follow a strain or a field, and directions in which it slides are pinned. That can leave one cell's modulus a fifth too high. The moduli are Voigt's averages, an upper bound. Neighbours are counted within 1.32 times the cation's usual distance to its three nearest anions, and their means are over the cations. The mean bond length averages each kind of bond's median. The formation energy is from the elements' crystals and molecules, whose runs had their own cutoff and k-meshes, with no correction. The electrons' responses are plain r²SCAN's. The spectrum is of independent electrons on a finer mesh, with the empty bands raised by HSE06's shift. Tauc's line is fitted where α is 30,000 to 200,000 per cm, and no gap is given where it ends well below the cells' lowest transitions. The index is at 633 nm, from ε∞ in a finite field, with that spectrum's dispersion.", "check_against_measurements": {"summary": "Against measurements on dense films and bulk glasses of oxides and oxynitrides, this method's mean error, and its root-mean-square error in a change, were: density 1% low and 5% (45 cases); Young's modulus 18% low and 21% (29 cases); index 1% high and 3% (34 cases); dielectric constant κ 3% low and 37% (76 cases); Tauc gap 13% low and 23% (31 cases, and 1 with no value). Over amorphous materials of all sorts, they were 1% high and 2% for 50 bond lengths, and 1% high and 13% for 53 coordination numbers. No formation energy or thermal conductivity was compared.", "properties": {"density": {"bar": "met", "least_change_taken_as_resolved": "12%"}, "Young's modulus": {"bar": "missed, with an error in a change of 21% (23% among films), against a bar of 11% and 64% for predicting no change", "least_change_taken_as_resolved": "26%"}, "refractive index": {"bar": "missed, with an error in a change of 4.1% among films, against a bar of 3.5% and 19% for predicting no change", "least_change_taken_as_resolved": "7%"}, "dielectric constant κ": {"bar": "missed, with an error in a change of 37% (45% among films), against a bar of 15% and 90% for predicting no change", "least_change_taken_as_resolved": "45%"}, "Tauc gap": {"bar": "missed, with an error in a change of 23%, against a bar of 9% and 39% for predicting no change", "least_change_taken_as_resolved": "26%"}, "mean bond length": {"bar": "missed, with an error in a change of 2.7% among films, against a bar of 2% and 22% for predicting no change", "least_change_taken_as_resolved": "4%"}, "mean coordination number": {"bar": "missed, with an error in a change of 13% (15% among films), against a bar of 10% and 69% for predicting no change", "least_change_taken_as_resolved": "17%"}}}, "atoms_in_the_cell": {"Al": 10, "O": 62, "Si": 13, "Y": 14}, "density_g_per_cm3": 3.871, "youngs_modulus_gpa": 99.118, "mean_coordination": 5.189, "mean_bond_length_angstrom": 2.017, "formation_energy_ev_per_atom": -3.385, "static_dielectric_constant": 11.843, "refractive_index": 1.763, "tauc_gap_ev": 5.974, "bulk_modulus_gpa": 76.115, "shear_modulus_gpa": 38.629, "electronic_dielectric_constant": 3.049, "hse06_gap_between_levels_at_gamma_ev": 5.731, "failures": [], "structure_from_the_learned_potential": {"cubic_cell_side_angstrom": 10.771, "positions_angstrom": {"Al": [[1.023, 10.271, 9.782], [7.273, 4.578, 2.66], [4.049, 8.923, 4.943], [5.527, 1.061, 7.584], [2.246, 0.723, 1.4], [1.132, 9.684, 3.796], [6.636, 0.73, 9.926], [10.126, 3.358, 2.807], [1.959, 3.455, 4.974], [6.706, 9.28, 2.876]], "O": [[6.862, 6.46, 5.486], [8.897, 4.542, 3.477], [7.584, 9.55, 6.56], [7.996, 6.314, 7.985], [2.821, 9.388, 3.866], [2.999, 2.09, 5.18], [10.498, 6.445, 9.207], [7.093, 7.078, 10.384], [6.688, 2.037, 8.572], [10.584, 8.752, 2.985], [4.767, 4.85, 6.253], [6.762, 6.163, 2.069], [7.942, 10.181, 4.023], [9.092, 8.614, 8.653], [3.886, 1.642, 7.884], [7.217, 3.536, 1.282], [0.524, 0.299, 4.946], [5.263, 1.45, 0.162], [0.285, 2.985, 4.52], [9.989, 7.259, 6.749], [0.674, 1.974, 7.463], [1.964, 7.003, 6.954], [0.979, 6.567, 0.859], [0.976, 0.069, 2.324], [4.996, 7.076, 7.487], [0.712, 8.724, 5.416], [6.127, 0.929, 5.867], [3.366, 4.941, 1.312], [0.802, 4.354, 2.226], [8.034, 8.415, 1.93], [1.988, 0.793, 10.42], [4.623, 4.21, 9.187], [5.712, 9.468, 4.49], [3.702, 9.63, 6.522], [4.949, 1.761, 2.936], [2.565, 2.468, 1.538], [5.353, 8.353, 2.135], [1.815, 8.813, 10.295], [10.136, 4.2, 7.382], [9.134, 6.145, 1.095], [0.327, 6.124, 4.813], [5.821, 4.445, 3.603], [6.529, 10.695, 1.838], [1.188, 9.985, 8.05], [1.545, 3.927, 9.093], [7.51, 3.806, 6.723], [9.295, 0.301, 8.398], [8.561, 3.801, 9.715], [2.904, 4.246, 3.722], [2.827, 6.644, 9.617], [4.654, 8.775, 10.224], [5.74, 10.484, 8.628], [3.172, 7.747, 1.367], [8.117, 1.395, 0.008], [10.214, 10.097, 10.632], [3.879, 10.506, 1.467], [7.556, 9.897, 10.17], [9.587, 1.626, 3.19], [9.802, 3.136, 1.047], [9.183, 1.285, 5.83], [4.376, 7.128, 4.846], [1.869, 4.193, 6.555]], "Si": [[9.397, 7.035, 8.288], [7.742, 7.014, 1.066], [10.261, 1.526, 4.673], [9.015, 10.004, 9.551], [2.156, 7.344, 0.128], [2.432, 3.979, 2.164], [5.238, 0.85, 1.697], [0.718, 7.205, 5.952], [4.311, 8.892, 1.011], [8.349, 2.937, 0.337], [6.897, 10.302, 5.315], [5.343, 6.364, 5.973], [0.824, 3.559, 7.646]], "Y": [[4.615, 6.149, 2.72], [8.679, 5.329, 5.823], [9.836, 9.871, 6.57], [6.491, 8.407, 8.758], [6.67, 4.527, 8.619], [2.34, 0.635, 6.628], [3.488, 2.544, 9.899], [8.84, 2.359, 7.728], [10.659, 4.898, 10.589], [9.448, 10.377, 2.039], [10.567, 6.648, 2.703], [5.032, 2.858, 4.777], [3.038, 8.533, 8.302], [3.266, 5.316, 7.923]]}}, "structure_relaxed_by_dft": {"cubic_cell_side_angstrom": 10.719, "positions_angstrom": {"Al": [[1.035, 10.256, 9.736], [7.22, 4.518, 2.637], [4.027, 8.917, 4.908], [5.484, 1.039, 7.578], [2.258, 0.72, 1.411], [1.11, 9.683, 3.764], [6.601, 0.678, 9.911], [10.084, 3.36, 2.786], [1.947, 3.523, 4.931], [6.703, 9.179, 2.889]], "O": [[6.79, 6.462, 5.425], [8.84, 4.539, 3.448], [7.554, 9.454, 6.571], [7.989, 6.303, 7.904], [2.818, 9.485, 3.858], [2.976, 2.148, 5.141], [10.511, 6.366, 9.114], [7.025, 6.939, 10.266], [6.637, 2.0, 8.585], [10.499, 8.755, 2.98], [4.665, 4.849, 6.173], [6.682, 6.071, 2.005], [7.947, 10.079, 4.04], [9.112, 8.556, 8.622], [3.857, 1.655, 7.836], [7.185, 3.458, 1.275], [0.498, 0.325, 4.916], [5.264, 1.43, 0.209], [0.273, 3.001, 4.477], [9.98, 7.228, 6.668], [0.652, 1.946, 7.374], [1.995, 6.998, 6.914], [0.926, 6.578, 0.872], [0.941, 0.114, 2.304], [4.968, 7.038, 7.452], [0.761, 8.72, 5.377], [6.125, 0.903, 5.882], [3.35, 4.911, 1.232], [0.797, 4.334, 2.178], [7.998, 8.294, 1.906], [2.011, 0.818, 10.375], [4.619, 4.22, 9.15], [5.706, 9.41, 4.482], [3.735, 9.607, 6.502], [4.981, 1.721, 3.002], [2.601, 2.451, 1.564], [5.334, 8.283, 2.16], [1.828, 8.809, 10.27], [10.036, 4.161, 7.314], [9.059, 6.046, 1.027], [0.418, 6.12, 4.716], [5.8, 4.404, 3.614], [6.543, 10.607, 1.857], [1.191, 9.947, 8.003], [1.515, 3.872, 9.046], [7.367, 3.814, 6.716], [9.229, 0.3, 8.356], [8.539, 3.739, 9.669], [2.886, 4.317, 3.673], [2.789, 6.619, 9.586], [4.647, 8.698, 10.199], [5.685, 10.405, 8.612], [3.141, 7.71, 1.402], [8.108, 1.314, 0.041], [10.186, 10.062, 10.585], [3.883, 10.448, 1.487], [7.525, 9.789, 10.13], [9.487, 1.649, 3.18], [9.787, 3.077, 1.037], [9.089, 1.287, 5.795], [4.3, 7.129, 4.811], [1.819, 4.213, 6.521]], "Si": [[9.412, 6.992, 8.212], [7.671, 6.915, 1.012], [10.181, 1.55, 4.654], [8.986, 9.946, 9.512], [2.128, 7.326, 0.149], [2.422, 3.975, 2.128], [5.25, 0.83, 1.745], [0.771, 7.186, 5.882], [4.301, 8.834, 1.035], [8.335, 2.868, 0.34], [6.886, 10.228, 5.321], [5.27, 6.352, 5.925], [0.785, 3.529, 7.59]], "Y": [[4.556, 6.085, 2.714], [8.575, 5.297, 5.792], [9.824, 9.826, 6.535], [6.484, 8.353, 8.659], [6.659, 4.594, 8.689], [2.33, 0.633, 6.531], [3.508, 2.554, 9.889], [8.725, 2.345, 7.684], [10.644, 4.851, 10.547], [9.363, 10.382, 2.009], [10.423, 6.671, 2.677], [5.045, 2.859, 4.847], [3.057, 8.518, 8.28], [3.221, 5.292, 7.898]]}}, "run_times": ["melt and quench on the learned potential PET-MAD-S 1.6 (with VASP's single points, to correct its pressure), 6 runs (96 to 101 atoms): 2,852 to 7,484 s each on 4 vCPUs (AMD EPYC, Intel Xeon).", "r²SCAN+rVV10 relaxation in VASP, 6 runs (96 to 101 atoms): 209 to 759 s each on 16 vCPUs (AMD EPYC, Intel Xeon).", "r²SCAN response to a field in VASP, 4 runs (96 to 101 atoms): 828 to 1,601 s each on 16 vCPUs (AMD EPYC, Intel Xeon).", "r²SCAN+rVV10 force constants in VASP, 4 runs (96 to 101 atoms): 436 to 620 s each on 16 vCPUs (AMD EPYC, Intel Xeon).", "r²SCAN+rVV10 elastic constants in VASP, 6 runs (96 to 101 atoms): 664 to 1,549 s each on 16 vCPUs (AMD EPYC, Intel Xeon).", "HSE06 levels in VASP, 4 runs (96 to 101 atoms): 127 to 545 s each on 16 vCPUs (AMD EPYC, Intel Xeon).", "r²SCAN optical spectrum in VASP, 4 runs (96 to 101 atoms): 595 to 770 s each on 16 vCPUs (AMD EPYC, Intel Xeon)."]}